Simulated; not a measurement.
{"formula": "NiTi3Sb2(PO4)6", "space_group": "R3", "property": "orbital make-up of the electronic states", "method": {"name": "r²SCAN+U (U = 2.4 eV on Ni and 1.4 eV on Ti), with Löwdin's projections of the states", "program": "our DFT code", "known_error": "In our tests on eleven compounds of Cr to Ni, VASP's U, which acts on other orbitals than our DFT code's, gave the d states 1 to 9 points more of the valence edge, in one made the lowest empty state another band's, and moved the d states' centre up by up to 0.4 eV and the anion's p down by up to 0.6 in the five where those were compared, while another choice of orbitals often changes a share by 10 to 60% of itself."}, "notes": ["Our DFT code projects the states on free atoms' orbitals, made orthogonal by Löwdin's method, and our own script averages over energy, so counts and shares are approximate.", "A shell's centre is the mean energy of the middle 80% of its filled states, over all its element's atoms, and its marks are the means around their 10% and 90% points. Its count includes its share of the bonds, so a formally empty shell has one too.", "What a shell has below the lowest energy that is counted, as in the 2s bands of N, O and F, is left out, so its count can be short.", "Energies are from the valence-band top, and states are counted down to −12 eV, or −17 for Sb 5s. A shell may have gaps between its marks, so its centre is a mean and needn't be a level. Weight in a distant band can pull a mark far out, and the centre too.", "The U lowers the filled states of the shell that it acts on and raises the empty ones, so these figures depend on its size.", "The shares of the highest filled and the lowest empty state are means over any states that are degenerate with them. Those within 0.3 eV can differ, since a flatter band nearby can outweigh that state.", "The rest of the states lies in shells that aren't named, such as most elements' outer s, or in no orbital, as between the atoms. Most metals' empty p shells aren't projected on, so their neighbours' counts and shares take in part of that weight.", "These states are calculated without spin–orbit coupling, which would split Sb 5p.", "The remaining notes are on the crystal's structure and ground state.", "In our tests on oxides, the gap in r²SCAN with a U missed measured ones by 0.5 eV on average, and was about as often too wide as too narrow.", "r²SCAN+U can choose the wrong magnetic order, or give one to a crystal that really has none."], "caution": "The crystal's structure or ground state is in some doubt; see the notes after the results.", "values": {"filled_shells": {"Ni 3d": {"electrons_per_atom": 8.2, "centre_eV": -4.39, "lower_mark_eV": -7.2, "upper_mark_eV": -2.6}, "Ti 3d": {"electrons_per_atom": 2.0, "centre_eV": -4.45, "lower_mark_eV": -8.9, "upper_mark_eV": 0.0}, "Sb 5s": {"electrons_per_atom": 1.7, "centre_eV": -8.82, "lower_mark_eV": -12.7, "upper_mark_eV": -3.8}, "Sb 5p": {"electrons_per_atom": 1.3, "centre_eV": -6.37, "lower_mark_eV": -9.3, "upper_mark_eV": -3.7}, "P 3p": {"electrons_per_atom": 1.0, "centre_eV": -7.54, "lower_mark_eV": -8.8, "upper_mark_eV": -4.7}, "O 2p": {"electrons_per_atom": 4.9, "centre_eV": -5.4, "lower_mark_eV": -8.8, "upper_mark_eV": -3.1}}, "shares_within_0.3_eV_of_the_valence_band_top_percent": {"Ti 3d": 83, "O 2p": 12, "P 3p": 1, "Sb 5p": 1, "the rest": 3}, "shares_within_0.3_eV_of_the_conduction_band_bottom_percent": {"Ti 3d": 79, "O 2p": 13, "P 3p": 2, "Sb 5p": 2, "the rest": 3}, "shares_of_the_highest_filled_state_percent": {"Ti 3d": 83, "O 2p": 13, "P 3p": 1, "the rest": 3}, "shares_of_the_lowest_empty_state_percent": {"Ti 3d": 79, "O 2p": 12, "Sb 5p": 3, "P 3p": 2, "the rest": 3}, "other_spins_edge_below_the_valence_band_top_eV": 2.47, "other_spins_edge_above_the_conduction_band_bottom_eV": 0.04, "top_and_bottom_have_opposite_spins": false}, "structure": {"cell": {"a": 8.428, "c": 23.224}, "sites": [["Ni", "3a", 0, 0, 0.009], ["Ti", "3a", 0, 0, 0.1996], ["Ti", "3a", 0, 0, 0.5024], ["Ti", "3a", 0, 0, 0.6988], ["Sb", "3a", 0, 0, 0.3729], ["Sb", "3a", 0, 0, 0.8825], ["P", "9b", 0.0024, 0.2902, 0.0947], ["P", "9b", 0.0431, 0.6667, 0.2635], ["O", "9b", 0.0265, 0.8127, 0.5406], ["O", "9b", -0.0182, 0.8055, 0.2569], ["O", "9b", 0.0568, 0.2089, 0.746], ["O", "9b", 0.0859, 0.2358, 0.0466], ["O", "9b", 0.1307, 0.4513, 0.8195], ["O", "9b", 0.1683, 0.7097, 0.3152], ["O", "9b", 0.1439, 0.5068, 0.1009], ["O", "9b", 0.1971, 0.7304, 0.6071]], "relaxed_in": "r²SCAN+U (U = 2.4 eV on Ni and 1.4 eV on Ti)", "starting_structure": "a calculated one from the Alexandria database"}, "ground_state": {"method": "r²SCAN+U", "program": "our DFT code", "energy_above_hull_meV_per_atom": 62, "magnetic_order": "ferromagnetic", "kind_of_order_is_decided_in_this_method": false}, "notes_on_the_results": {"notes": ["The remaining notes are on the crystal's structure and ground state.", "The crystal's relaxation moved far from the starting structure.", "The magnetic order is undecided, since the lowest states are too close to rank with confidence.", "The electrons with a U may settle in several states, and this is the lowest that a search found in this cell."]}, "run_times": {"this_property": ["Our DFT code, r²SCAN+U single point with density of states (36 atoms, 5×5×5 k-mesh, 8×8×8 k-mesh for the density of states, spin-polarised): 4.8 min on 16 vCPUs (AMD EPYC)."]}}